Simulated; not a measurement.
{"formula": "Ba3Y4O9", "space_group": "R32", "property": "second-order optical susceptibility", "method": {"name": "r²SCAN perturbation theory to third order, for the electrons at low frequency with the ions held", "program": "The DFT code, with our own scripts for the figures over directions", "known_error": "In our tests on 17 crystals with gaps over 1.5 eV in r²SCAN, a main entry was typically 15% from the one measured with infrared light and at worst 3 times it, in NaNO₂, and small entries were far rougher."}, "notes": ["The response has local fields but no excitons, and keeps r²SCAN's own gap, which is about 3.9 eV on its k-mesh, though a mesh can miss the band edges.", "d is half of χ⁽²⁾, in Voigt's notation with x along a and z along c. Symmetry, and Kleinman's at low frequency, gives the entries that aren't listed, and all change sign in the inverted crystal.", "A powder's d is Kurtz and Perry's root mean square over orientations, which ignores phase matching. The largest d is a size, without its sign.", "Miller's ratio is the powder's d over the cube of the mean linear susceptibility.", "The remaining notes are on the crystal's structure and ground state.", "The gap in r²SCAN is typically 20 to 30% too narrow, by our tests."], "caution": "Some of these results are doubtful; see the notes after them.", "structure": {"cell": {"a": 6.096, "c": 25.438}, "sites": [["Ba", "3a", 0, 0, 0], ["Ba", "6c", 0, 0, 0.4169], ["Y", "6c", 0, 0, 0.1565], ["Y", "6c", 0, 0, 0.2819], ["O", "9d", 0.4357, 0, 0], ["O", "18f", 0.0138, 0.5694, 0.4437]], "relaxed_in": "r²SCAN", "starting_structure": "a calculated one from the Materials Project"}, "values": {"powder_d_pm_per_V": 0.28, "largest_d_with_pump_and_harmonic_polarised_alike_pm_per_V": 0.41, "light_polarised_for_that_d": "along a", "d_pm_per_V": {"d11": -0.41}, "refractive_indices_for_light_polarised": {"across c": 1.968, "along c": 1.991}, "miller_ratio_pm_per_V": 0.011}, "ground_state": {"method": "r²SCAN", "program": "dft", "energy_above_hull_meV_per_atom": 24, "magnetic_order": "none"}, "notes_on_the_results": {"notes": ["The k-points, the basis and the real-space grids leave an error of up to about 6% of the largest entry of χ⁽²⁾. That is the program's own bound, whose part from the k-points was 2 to 25 times the true error in our tests.", "A polar vibration, at 12 cm⁻¹, is too near zero to tell whether the crystal would distort.", "The remaining notes are on the crystal's structure and ground state.", "The crystal's relaxation began in space group R3 with 16 atoms in the primitive cell, and ended within 0.03 Å of the higher symmetry of space group R32."]}, "run_times": {"this_property": ["r²SCAN DFPT Raman tensors and χ⁽²⁾ with their ground state, 2 runs (16 atoms, 3×3×3 k-mesh, 4×4×4 k-mesh for the field's response in a reduced basis): 14 to 17 min each on 16 vCPUs (AMD EPYC)."]}}